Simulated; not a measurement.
{"formula": "Ge(SeO3)2", "space_group": "P2_1/c", "property": "point defect", "of": {"defect": "As on Ge's site"}, "method": {"name": "HSE06 supercell at one k-point, with the atoms held where r²SCAN left them after a search in PBEsol, and corrected for its size", "program": "VASP 6.6.1, with our DFT code for the band gap and the permittivities, and pydefect 0.10.1 for the correction", "known_error": "Twenty donors' levels were 0.13 eV from measured ones on average, but the eight deeper than 0.1 eV were 0.3 off and the worst 1.2."}, "notes": ["Charges from +1 to −1 were calculated, in a supercell of 72 atoms whose images lie 10.1 Å apart. There, at one mean-value k-point, away from Γ, VASP relaxed eleven defect structures with PBEsol, and then, with r²SCAN, the best at each charge that the defect held. A relaxation stops, often at its first step in the second functional, once it is predicted to gain under 4 meV more in the first or 8 meV in the second, and that gain is counted. One that runs out of steps may have up to 50 meV left. The size correction (after Kumagai and Oba) uses a static permittivity of 6.4 to 8.9 by axis.", "Only the nearest neighbours are listed, so longer bonds may be left out.", "The remaining notes are on the crystal's structure and ground state.", "The gap in r²SCAN is typically 20 to 30% too narrow, by our tests."], "caution": "Some of these results are doubtful; see the notes after them.", "structure": {"cell": {"a": 5.067, "b": 6.879, "c": 8.83, "beta": 124.1}, "sites": [["Ge", "2a", 0, 0, 0], ["Se", "4e", 0.3106, 0.1727, 0.7964], ["O", "4e", 0.1951, 0.0891, 0.242], ["O", "4e", 0.2882, 0.7128, 0.5872], ["O", "4e", 0.2839, 0.1604, 0.9828]], "relaxed_in": "r²SCAN", "starting_structure": "a calculated one from the Materials Project"}, "values": {"host_band_gap_eV": 5.83, "stable_charges": [1, -1], "transition_levels": [{"charges": "+1/-1", "above_valence_band_eV": 3.68, "below_conduction_band_eV": 2.15}]}, "ground_state": {"method": "r²SCAN", "program": "our DFT code", "energy_above_hull_meV_per_atom": 0, "magnetic_order": "none"}, "notes_on_the_results": {"notes": ["VASP then ran HSE06 on three of the defect's structures and on the perfect cell, with the atoms held. Those are the states that were stable in r²SCAN or might become so, and the hybrid hasn't tested any other charge. The valence-band top is the perfect cell's highest level, moved by r²SCAN's step from its k-point to the true top, and the gap of 5.8 eV is HSE06's by our DFT code.", "As the Fermi level rises through the gap, the defect's charge goes from +1 to −1. (+1/−1) lies 3.68 eV above the valence-band top and 2.15 eV below the conduction-band bottom. It takes more than one electron at once (negative U), and there the charge 0 lies 0.24 eV higher.", "Counting from the valence-band top, the study from r²SCAN's energies, in the same gap, has (+1/−1) at 3.63 eV.", "At a charge of +1, it has 6 O at 1.85 Å, where Ge had 6 O at 1.89 Å. At a charge of −1, it has 6 O at 2.01 to 2.21 Å, where Ge had 6 O at 1.89 Å.", "HSE06 often makes so wide a gap too narrow, by a few tenths of an eV or, in the widest, by over 2 eV, so levels may lie further from one edge or both than is given, and one just inside the true gap may be missed."]}, "run_times": {"this_property": ["Our DFT code, r²SCAN single point (18 atoms, 40 k-points): 8 s on 4 vCPUs (AMD EPYC).", "Our DFT code, HSE06 single point with band energies (18 atoms, 24 k-points, bands at 5 k-points): 74 s on 16 vCPUs (AMD EPYC).", "Our DFT code, r²SCAN single point with band energies (18 atoms, 72 k-points, bands at 4 k-points): 12 s on 4 vCPUs (AMD EPYC).", "Our DFT code, r²SCAN DFPT Γ-point phonons, permittivity and Born charges with their ground state (18 atoms, 40 k-points, further k-points of its own for the field's response): 30 s on 16 vCPUs (AMD EPYC).", "pydefect, finite-size charge corrections, 12 runs: 2 to 4 s each on 4 vCPUs, summing to 34 s.", "Its runs, timed or not, include those on the perfect crystal, and the semilocal search for the defect's structures."]}}